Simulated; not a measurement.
{"formula": "PbVF6", "space_group": "P-1", "property": "Bader charges", "method": {"name": "r²SCAN+U (U = 1 eV on V), with Bader's analysis of the density", "program": "our DFT code", "known_error": "In our tests on over 100 crystals, our DFT code's and VASP's mean charges of an element differed by 0.01 e in the median, and by about 0.3 e at most, in perchlorates, where our DFT code's match a calculation with all the electrons."}, "notes": ["A Bader charge is not an oxidation state: in a salt it's usually smaller, and in an alloy it also counts how the atoms share the space.", "Our own script averages the atoms' charges, and gives any maximum of the density on a bond between two like atoms of a non-metal or metalloid to those atoms.", "The values leave out spin–orbit coupling.", "The remaining notes are on the crystal's structure and ground state.", "In our tests on five chlorides and bromides, the gap in r²SCAN with a U was up to 1.5 eV too narrow. We have tested no fluoride, whose gap may be several eV too narrow.", "r²SCAN+U can choose the wrong magnetic order, or give one to a crystal that really has none.", "A U can give moments to a compound with one d electron that really has none, as it does the metal SrVO₃, and VO₂, whose ions really pair.", "With a U, an order of the d orbitals can distort a crystal far more than it really does."], "caution": "The crystal's structure or ground state is in some doubt; see the notes after the results.", "structure": {"cell": {"a": 4.86, "b": 5.485, "c": 5.556, "alpha": 94.6, "beta": 109.86, "gamma": 116.07}, "sites": [["Pb", "1a", 0, 0, 0], ["V", "1g", 0, 0.5, 0.5], ["F", "2i", 0.1331, 0.2832, 0.6901], ["F", "2i", 0.2025, 0.4756, 0.281], ["F", "2i", 0.3886, 0.8312, 0.7394]], "relaxed_in": "r²SCAN+U (U = 1 eV on V)", "starting_structure": "a calculated one, made by putting other elements into a structure from the Materials Project or the Crystallography Open Database and relaxing it with the learned potential PET-OMat"}, "values": {"mean_charges_e": {"Pb": 1.7, "V": 2.45, "F": -0.69}, "mean_basin_volumes_Å3": {"Pb": 21.9, "V": 6.4, "F": 15.3}}, "ground_state": {"method": "r²SCAN+U", "program": "our DFT code", "energy_above_hull_meV_per_atom": 2, "magnetic_order": "ferromagnetic", "kind_of_order_is_decided_in_this_method": false}, "notes_on_the_results": {"notes": ["The remaining notes are on the crystal's structure and ground state.", "The crystal's relaxation moved far from the starting structure.", "The crystal's relaxation began in space group R-3 with 8 atoms in the primitive cell, and didn't keep that symmetry.", "The magnetic order is undecided, since the lowest states are too close to rank with confidence.", "The gap depends on the order: in r²SCAN+U and on the same k-points, another state, with opposed spins and no net moment, has a gap that is 0.22 eV wider."]}, "run_times": {"this_property": ["Our DFT code, r²SCAN+U single point with Bader charges (8 atoms, 336 k-points, spin-polarised): 14 s on 16 vCPUs (AMD EPYC)."]}}